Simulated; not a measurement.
{"formula": "K2GeAs2", "space_group": "Ibam", "property": "Seebeck coefficient against doping and temperature", "of": {"carriers": "holes"}, "method": {"name": "Boltzmann equation at a constant relaxation time, on HSE06's bands with spin–orbit coupling, as our own script fitted them to its levels and r²SCAN's", "program": "The DFT code and BoltzTraP2 26.3.1", "known_error": "In our only tests with gaps over 1 eV in r²SCAN, on three oxides and TiCoSb, whose gaps reach 2.2 eV, it fell short of all 14 measured coefficients, typically by a third."}, "notes": ["BoltzTraP2 interpolated the bands from 353 k-points that symmetry leaves distinct, and misses further points near the edges by about 1 meV.", "Each mass is that of one parabolic band with as many holes and the same conductivity or Seebeck coefficient.", "The values without an axis are for grains of all orientations side by side.", "While one sign of carrier conducts, the coefficient depends on how the relaxation time changes with energy, and not on its length. The second set of values has scattering in proportion to the density of states, which in doped crystals missed measurements by more, nearly always falling short, and sometimes had the wrong sign.", "The highest power factor is sought among the dopings of 10¹⁷ to 10²¹ per cm³ that give the coefficient the carriers' own sign, and leave the Fermi level within 0.5 eV of the gap.", "Doping only moves the Fermi level in the static crystal's bands, which is crude at 10²¹ per cm³. Phonon drag and polarons are left out, and whether the crystal can be so doped or so heated isn't calculated."], "caution": "The crystal's structure or ground state is in some doubt; see the notes after the results.", "values": {"net_doping_per_cm3": [1e+18, 1e+19, 1e+20, 1e+21], "seebeck_coefficient_microvolt_per_K": {"300 K": [566, 369, 188, 69], "600 K": [676, 478, 285, 118], "900 K": [732, 535, 339, 156]}, "seebeck_coefficient_with_scattering_by_density_of_states_microvolt_per_K": {"300 K": [494, 298, 118, 33], "600 K": [596, 398, 207, 58], "900 K": [658, 461, 266, 95]}, "seebeck_coefficient_by_axis_microvolt_per_K": {"a": {"300 K": [554, 357, 172, 97], "600 K": [705, 508, 321, 199], "900 K": [797, 602, 408, 232]}, "b": {"300 K": [540, 343, 155, 12], "600 K": [624, 426, 231, 69], "900 K": [692, 495, 300, 140]}, "c": {"300 K": [574, 377, 197, 73], "600 K": [683, 485, 291, 115], "900 K": [731, 534, 337, 148]}}, "conductivity_over_relaxation_time_1e18_per_ohm_m_s": {"300 K": [0.023, 0.23, 2.1, 16], "600 K": [0.018, 0.18, 1.7, 14], "900 K": [0.014, 0.14, 1.4, 12]}, "conductivity_over_relaxation_time_by_axis_1e18_per_ohm_m_s": {"a": {"300 K": [0.0045, 0.045, 0.41, 2.2], "600 K": [0.0035, 0.035, 0.34, 3.2], "900 K": [0.0036, 0.036, 0.36, 3.7]}, "b": {"300 K": [0.014, 0.13, 1.2, 4.2], "600 K": [0.0076, 0.076, 0.69, 3.5], "900 K": [0.0048, 0.048, 0.46, 3.1]}, "c": {"300 K": [0.05, 0.5, 4.8, 41], "600 K": [0.042, 0.42, 4.1, 35], "900 K": [0.034, 0.34, 3.3, 28]}}, "undoped_seebeck_coefficient_microvolt_per_K": {"900 K": -186}, "undoped_seebeck_coefficient_with_scattering_by_density_of_states_microvolt_per_K": {"900 K": -164}, "undoped_seebeck_coefficient_by_axis_microvolt_per_K": {"a": {"900 K": -622}, "b": {"900 K": -482}, "c": {"900 K": 9}}, "undoped_conductivity_over_relaxation_time_1e18_per_ohm_m_s": {"900 K": 0.0006}, "undoped_conductivity_over_relaxation_time_by_axis_1e18_per_ohm_m_s": {"a": {"900 K": 0.00032}, "b": {"900 K": 0.0003}, "c": {"900 K": 0.0012}}, "undoped_carriers_of_each_sign_per_cm3": {"900 K": 1.8e+16}, "fermi_level_below_the_valence_band_top_eV": {"300 K": [-0.1, -0.04, 0.03, 0.15], "600 K": [-0.28, -0.16, -0.03, 0.13], "900 K": [-0.48, -0.3, -0.12, 0.1]}, "conductivity_mass_in_electron_masses": {"300 K": [1.2, 1.2, 1.3, 1.8], "600 K": [1.6, 1.6, 1.6, 2.1], "900 K": [2.0, 2.0, 2.0, 2.4]}, "seebeck_mass_in_electron_masses": {"300 K": [1.7, 1.8, 1.9, 2.4], "600 K": [2.1, 2.1, 2.1, 2.2], "900 K": [2.1, 2.1, 2.1, 2.2]}, "highest_power_factor_over_relaxation_time_1e10_W_per_m_K2_s": {"300 K": 8.9, "600 K": 21, "900 K": 29}, "doping_at_that_power_factor_per_cm3": {"300 K": 4e+20, "600 K": 6e+20, "900 K": 8e+20}, "seebeck_coefficient_at_that_power_factor_microvolt_per_K": {"300 K": 104, "600 K": 156, "900 K": 173}, "gap_of_these_bands_eV": 1.58}, "structure": {"cell": {"a": 6.957, "b": 13.291, "c": 6.528}, "sites": [["K", "8j", 0.1662, 0.3575, 0], ["Ge", "4a", 0, 0, 0.25], ["As", "8j", 0.1736, 0.1039, 0]], "relaxed_in": "r²SCAN+rVV10", "starting_structure": "a measured one from the Crystallography Open Database"}, "ground_state": {"method": "r²SCAN+rVV10", "program": "dft", "energy_above_hull_meV_per_atom": 0, "magnetic_order": "none"}, "notes_on_the_results": {"notes": ["The bands are r²SCAN's, corrected by a fit to HSE06's own levels at 36 k-points. Near the edges the fit misses a point that is left out of it by about 6 meV, on average.", "The bands have a gap of 1.58 eV, against a gap of 1.13 eV in r²SCAN with spin–orbit coupling.", "Within 0.3 eV of their top, the valence bands have maxima at the zone-boundary point k = (0, 1, 0) (one valley), at a point near k = (0, 0.02, 0.32) (2 valleys, 0.20 eV lower) and at Γ (one valley, 0.24 eV lower). Here k is in the reciprocal axes of the conventional cell. Valleys with a barrier of under 15 meV between them count as one.", "The undoped values hang on the gap, and the coefficient above all on the assumption that electrons and holes have the same relaxation time. At 900 K they hold only for a perfect crystal, since a real one's defects can outnumber so few carriers. At 300 and 600 K the gap is too wide for the sums to give them.", "The remaining notes are on the crystal's structure and ground state.", "At its size, the gap in r²SCAN+rVV10 is typically 20 to 40% too narrow, by our tests, and can be under half the real one."]}, "run_times": {"this_property": ["r²SCAN single point, 2 runs (10 atoms): 6 s (32 k-points) and 16 s (128 k-points) on 4 vCPUs (AMD EPYC).", "r²SCAN single point with band energies, 3 runs (10 atoms, 32 k-points): from 12 s (bands at 17 k-points) to 22 s (bands at 61 k-points) on 4 vCPUs (AMD EPYC), summing to 46 s.", "r²SCAN+SOC single point with band energies, 8 runs (10 atoms, 32 k-points): from 10 s (bands at 6 k-points) to 33 s (bands at 91 k-points) on 16 vCPUs (AMD EPYC), summing to 2.9 min.", "Gaussian-process model of a hybrid's correction to the bands, 3 runs: 2 s each on 4 vCPUs (AMD EPYC), summing to 6 s.", "HSE06+SOC single point with band energies, 2 runs (10 atoms, 16 k-points, light settings): 85 s (bands at 12 k-points) and 1.8 min (bands at 18 k-points) on 16 vCPUs (AMD EPYC).", "BoltzTraP2, band interpolation and Boltzmann transport (10 atoms, 6 bands, 353 irreducible k-points): 5 s on 4 vCPUs (AMD EPYC).", "BoltzTraP2, band interpolation and search for valleys (10 atoms, 6 bands, 353 irreducible k-points): 3 s on 4 vCPUs (AMD EPYC).", "Together these used 1.7 vCPU-hours."]}}